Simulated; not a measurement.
{"formula": "ZnNiF4", "space_group": "C2/c", "property": "relaxed structure and formation energy", "method": {"name": "r²SCAN+U (U = 2.4 eV on Ni)", "program": "dft", "known_error": "On oxides and halides with a U in our tests, it missed measured formation enthalpies by 0.03 eV per atom and volumes by 1% on average. Its competing phases and elements may have used any of our builds. Put on one zero, their energies agreed within 0.13 meV per atom in nine of ten, but about one magnetic run in fifty ended in another state."}, "notes": ["A learned potential took the relaxation's first steps, and DFT finished it. No distortion of lower symmetry was looked for, except any that an order of spins or orbitals brings, so the crystal may be unstable against one.", "The hull is built from a list of measured and predicted phases of these elements, in the same method. Most of those were relaxed by a learned potential and then loosely by DFT, which in a few left the potential's cell as it was.", "The energies of the metals with a U, and of O₂, F₂ and Cl₂, each have a shift that is fitted to measured formation enthalpies.", "In our tests on fluorides of Cr and Co, the method favoured the metal's higher valence by about 0.2 eV per metal atom, which bears on the energy above the hull.", "A label such as F1 counts that element's sites, in the structure's order.", "The formation energy is relative to hcp Zn, Ni's fitted energy and F₂'s fitted energy.", "Its gap is called direct or indirect in the zone of the magnetic cell, which is twice as large as the crystal's primitive cell and folds its bands.", "In our tests on five chlorides and bromides, the gap in r²SCAN with a U was up to 1.5 eV too narrow. We have tested no fluoride, whose gap may be several eV too narrow.", "r²SCAN+U can choose the wrong magnetic order, or give one to a crystal that really has none."], "caution": "Some of these results are doubtful; see the notes after them.", "structure": {"cell": {"a": 6.852, "b": 10.877, "c": 4.916, "beta": 133.9}, "sites": [["Zn", "4e", 0, 0.1624, 0.25], ["Ni", "4e", 0, 0.5814, 0.25], ["F", "8f", 0.1883, 0.2981, 0.6881], ["F", "8f", 0.2439, 0.4519, 0.3039]], "relaxed_in": "r²SCAN+U (U = 2.4 eV on Ni)", "before_relaxation": {"source": "a calculated one from the Alexandria database", "space_group": "C2/c", "cell": {"a": 6.927, "b": 11.091, "c": 4.984, "beta": 133.85}, "sites": [["Zn", "4e", 0, 0.1611, 0.25], ["Ni", "4e", 0, 0.5814, 0.25], ["F", "8f", 0.1892, 0.299, 0.6898], ["F", "8f", 0.2426, 0.4523, 0.3008]]}}, "values": {"formation_energy_eV_per_atom": -2.396, "energy_above_hull_meV_per_atom": 61, "band_gap_eV": 4.66, "gap_is_direct": false, "least_direct_gap_eV": 4.74, "density_g_per_cm3": 5.03, "volume_Å3_per_atom": 11.0, "magnetic_order": "antiferromagnetic", "kind_of_order_is_decided_in_this_method": false, "net_moment_μB_per_formula_unit": 0.0, "dimensions_of_bonding": 3, "is_polar": false, "nearest_neighbours_Å": {"Zn–F": 1.98, "Ni–F": 2.0}, "neighbours": {"Zn": "6 F (2 at 1.98, 2 at 2.02 and 2 at 2.15 Å) [ZnF₆ octahedron, angles 81 to 109°]", "Ni": "6 F (2 at 2.00, 2 at 2.01 and 2 at 2.06 Å) [NiF₆ octahedron, angles 82 to 108°]", "F1": "2 Zn at 1.98 and 2.15 Å and 1 Ni at 2.00 Å", "F2": "2 Ni at 2.01 and 2.06 Å and 1 Zn at 2.02 Å"}, "shortest_distances_of_other_pairs_Å": {"Ni–Ni": 3.03, "Zn–Zn": 3.12, "Zn–Ni": 3.54}, "lowest_mixture_of_other_formulas": [{"formula": "NiF2", "space_group": "P4_2/mnm", "share_of_atoms": 0.5, "formation_energy_eV_per_atom": -2.309, "structure_is_from": "the Materials Project"}, {"formula": "ZnF2", "space_group": "P4_2/mnm", "share_of_atoms": 0.5, "formation_energy_eV_per_atom": -2.605, "structure_is_from": "the Materials Project"}], "energy_above_that_mixture_meV_per_atom": 61}, "notes_on_the_results": {"notes": ["Through its 6 F, Zn shares edges with 2 Zn, and corners with 8 Ni. Through its 6 F, Ni shares edges with 2 Ni, and corners with 8 Zn.", "Another structure of this formula, one from the Materials Project in space group C2/c too but with its atoms arranged differently, lies 40 meV per atom above the crystal.", "The magnetic order is undecided, since the lowest states are too close to rank with confidence.", "The gap depends on the order: in r²SCAN+U and on the same k-points, another state, with a net moment of 2.0 μB per formula unit, has a gap that is 0.12 eV narrower.", "Occupations of the d shells' natural orbitals, out of 1 for each spin, with U = 2.4 eV on Ni: Ni, majority 1.00 × 5 and minority 1.00 × 3, 0.10 × 2."]}, "run_times": {"relaxation_and_ground_state": ["The learned potential PET-OMat, first guess at the structure, which DFT may not use (12 atoms): 9 s on 4 vCPUs (AMD EPYC).", "r²SCAN+U single point, 11 runs: from 7 s (12 atoms, 45 k-points, light settings) to 16 s (24 atoms, 24 k-points, spin-polarised, light settings) on 4 vCPUs (AMD EPYC), summing to 1.9 min.", "r²SCAN+U single point, 8 runs (spin-polarised): from 5 s (24 atoms, 3×3×3 k-mesh, light settings) to 17 s (24 atoms, 144 k-points) on 16 vCPUs, summing to 69 s.", "r²SCAN+U relaxation (12 atoms, 75 k-points, spin-polarised, 6 steps): 11 s on 16 vCPUs (AMD EPYC).", "r²SCAN+U single point with band energies, 2 runs (24 atoms, 144 k-points, spin-polarised): 12 s (bands at 15 k-points) and 35 s (bands at 109 k-points) on 16 vCPUs (AMD EPYC).", "Together these used 42 vCPU-minutes."]}}